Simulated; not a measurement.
{"formula": "Zr2ON2", "space_group": "P1", "property": "electric field gradients and quadrupole couplings", "method": {"name": "r²SCAN", "program": "dft", "known_error": "In our tests on 74 crystals, 83 quadrupole couplings of various elements lay typically 10% from the measured ones, and within 25% four times in five, though small ones can be far off."}, "notes": ["The gradients are for atoms at rest. Vzz is the tensor's principal value of largest size. A coupling is the size of eQVzz/h, for the isotope's tabulated quadrupole moment Q (Stone, IAEA, INDC(NDS)-0833, 2021). A site's number counts its element's sites in the structure's order.", "The remaining notes are on the crystal's structure and ground state.", "The gap in r²SCAN is typically 20 to 30% too narrow, by our tests."], "caution": "Some of these results are doubtful; see the notes after them.", "structure": {"cell": {"a": 8.782, "b": 8.783, "c": 8.784, "alpha": 109.57, "beta": 109.39, "gamma": 109.36}, "sites": [["Zr", "1a", 0, 0, 0], ["Zr", "1a", 0.0104, 0.5157, 0.4976], ["Zr", "1a", 0.0367, 0.2867, 0.815], ["Zr", "1a", 0.2221, 0.2602, 0.5342], ["Zr", "1a", 0.2483, 0.0414, 0.7739], ["Zr", "1a", 0.2697, 0.5547, 0.3024], ["Zr", "1a", 0.2926, 0.8314, 0.0344], ["Zr", "1a", 0.4681, 0.79, 0.7509], ["Zr", "1a", 0.4993, 0.5716, 0.0643], ["Zr", "1a", 0.5107, 0.0771, 0.5663], ["Zr", "1a", 0.5518, 0.301, 0.3208], ["Zr", "1a", 0.7228, 0.7599, 0.5411], ["Zr", "1a", 0.7461, 0.0403, 0.2719], ["Zr", "1a", 0.7674, 0.5502, 0.784], ["Zr", "1a", 0.8, 0.3372, 0.0408], ["Zr", "1a", 0.9835, 0.8044, 0.2564], ["O", "1a", 0.0207, 0.2747, 0.056], ["O", "1a", 0.2421, 0.5763, 0.0449], ["O", "1a", 0.2894, 0.0885, 0.0564], ["O", "1a", 0.4849, 0.3207, 0.5489], ["O", "1a", 0.5301, 0.0827, 0.8349], ["O", "1a", 0.711, 0.5328, 0.0157], ["O", "1a", 0.7726, 0.8161, 0.3299], ["O", "1a", 0.9841, 0.282, 0.558], ["N", "1a", 0.0279, 0.5864, 0.2923], ["N", "1a", 0.0299, 0.7701, 0.0243], ["N", "1a", 0.2133, 0.7766, 0.7533], ["N", "1a", 0.2277, 0.0012, 0.5138], ["N", "1a", 0.2695, 0.5103, 0.5239], ["N", "1a", 0.3021, 0.3198, 0.818], ["N", "1a", 0.4815, 0.4972, 0.2683], ["N", "1a", 0.4958, 0.818, 0.5155], ["N", "1a", 0.5175, 0.0374, 0.3185], ["N", "1a", 0.5288, 0.8017, 0.0162], ["N", "1a", 0.7254, 0.783, 0.7995], ["N", "1a", 0.7443, 0.2676, 0.2343], ["N", "1a", 0.79, 0.3046, 0.7751], ["N", "1a", 0.7991, 0.5514, 0.5578], ["N", "1a", 0.9849, 0.0138, 0.7388], ["N", "1a", 0.9956, 0.0602, 0.2522]], "relaxed_in": "r²SCAN", "starting_structure": "a calculated one from the Materials Project"}, "values": {"sites": {"Zr1": {"Vzz_1e21_V_per_m2": -7.84, "asymmetry": 0.78, "isotope": "91Zr", "quadrupole_coupling_size_MHz": 33.4, "highest_NQR_line_MHz": 9.15}, "Zr2": {"Vzz_1e21_V_per_m2": 9.65, "asymmetry": 0.75, "isotope": "91Zr", "quadrupole_coupling_size_MHz": 41.0, "highest_NQR_line_MHz": 11.3}, "Zr3": {"Vzz_1e21_V_per_m2": -10.2, "asymmetry": 0.29, "isotope": "91Zr", "quadrupole_coupling_size_MHz": 43.4, "highest_NQR_line_MHz": 12.8}, "Zr4": {"Vzz_1e21_V_per_m2": -8.32, "asymmetry": 0.67, "isotope": "91Zr", "quadrupole_coupling_size_MHz": 35.4, "highest_NQR_line_MHz": 9.9}, "Zr5": {"Vzz_1e21_V_per_m2": 13.0, "asymmetry": 0.33, "isotope": "91Zr", "quadrupole_coupling_size_MHz": 55.1, "highest_NQR_line_MHz": 16.2}, "Zr6": {"Vzz_1e21_V_per_m2": 12.1, "asymmetry": 0.48, "isotope": "91Zr", "quadrupole_coupling_size_MHz": 51.4, "highest_NQR_line_MHz": 14.8}, "Zr7": {"Vzz_1e21_V_per_m2": -8.73, "asymmetry": 0.59, "isotope": "91Zr", "quadrupole_coupling_size_MHz": 37.2, "highest_NQR_line_MHz": 10.5}, "Zr8": {"Vzz_1e21_V_per_m2": 9.82, "asymmetry": 0.87, "isotope": "91Zr", "quadrupole_coupling_size_MHz": 41.8, "highest_NQR_line_MHz": 11.3}, "Zr9": {"Vzz_1e21_V_per_m2": -5.16, "asymmetry": 0.99, "isotope": "91Zr", "quadrupole_coupling_size_MHz": 22.0, "highest_NQR_line_MHz": 5.82}, "Zr10": {"Vzz_1e21_V_per_m2": -4.76, "asymmetry": 0.43, "isotope": "91Zr", "quadrupole_coupling_size_MHz": 20.3, "highest_NQR_line_MHz": 5.87}, "Zr11": {"Vzz_1e21_V_per_m2": -10.8, "asymmetry": 0.68, "isotope": "91Zr", "quadrupole_coupling_size_MHz": 46.1, "highest_NQR_line_MHz": 12.9}, "Zr12": {"Vzz_1e21_V_per_m2": -7.25, "asymmetry": 0.06, "isotope": "91Zr", "quadrupole_coupling_size_MHz": 30.9, "highest_NQR_line_MHz": 9.25}, "Zr13": {"Vzz_1e21_V_per_m2": 13.2, "asymmetry": 0.33, "isotope": "91Zr", "quadrupole_coupling_size_MHz": 56.1, "highest_NQR_line_MHz": 16.5}, "Zr14": {"Vzz_1e21_V_per_m2": 12.9, "asymmetry": 0.35, "isotope": "91Zr", "quadrupole_coupling_size_MHz": 54.8, "highest_NQR_line_MHz": 16.1}, "Zr15": {"Vzz_1e21_V_per_m2": -12.3, "asymmetry": 0.71, "isotope": "91Zr", "quadrupole_coupling_size_MHz": 52.5, "highest_NQR_line_MHz": 14.6}, "Zr16": {"Vzz_1e21_V_per_m2": -7.48, "asymmetry": 0.89, "isotope": "91Zr", "quadrupole_coupling_size_MHz": 31.9, "highest_NQR_line_MHz": 8.58}, "O1": {"Vzz_1e21_V_per_m2": -1.81, "asymmetry": 0.76, "isotope": "17O", "quadrupole_coupling_size_MHz": 1.12, "highest_NQR_line_MHz": 0.308}, "O2": {"Vzz_1e21_V_per_m2": 1.82, "asymmetry": 0.99, "isotope": "17O", "quadrupole_coupling_size_MHz": 1.13, "highest_NQR_line_MHz": 0.298}, "O3": {"Vzz_1e21_V_per_m2": 2.08, "asymmetry": 0.46, "isotope": "17O", "quadrupole_coupling_size_MHz": 1.29, "highest_NQR_line_MHz": 0.373}, "O4": {"Vzz_1e21_V_per_m2": -2.02, "asymmetry": 0.99, "isotope": "17O", "quadrupole_coupling_size_MHz": 1.25, "highest_NQR_line_MHz": 0.331}, "O5": {"Vzz_1e21_V_per_m2": 2.4, "asymmetry": 0.67, "isotope": "17O", "quadrupole_coupling_size_MHz": 1.49, "highest_NQR_line_MHz": 0.415}, "O6": {"Vzz_1e21_V_per_m2": -1.36, "asymmetry": 0.94, "isotope": "17O", "quadrupole_coupling_size_MHz": 0.844, "highest_NQR_line_MHz": 0.225}, "O7": {"Vzz_1e21_V_per_m2": 1.79, "asymmetry": 0.69, "isotope": "17O", "quadrupole_coupling_size_MHz": 1.11, "highest_NQR_line_MHz": 0.31}, "O8": {"Vzz_1e21_V_per_m2": 2.24, "asymmetry": 0.45, "isotope": "17O", "quadrupole_coupling_size_MHz": 1.39, "highest_NQR_line_MHz": 0.401}, "N1": {"Vzz_1e21_V_per_m2": 1.43, "asymmetry": 0.77, "Vzz_axis": "at 33° to its shortest bond (to Zr)", "isotope": "14N", "quadrupole_coupling_size_MHz": 0.705, "highest_NQR_line_MHz": 0.665}, "N2": {"Vzz_1e21_V_per_m2": 0.99, "asymmetry": 0.69, "Vzz_axis": "at 62° to its shortest bond (to Zr)", "isotope": "14N", "quadrupole_coupling_size_MHz": 0.488, "highest_NQR_line_MHz": 0.45}, "N3": {"Vzz_1e21_V_per_m2": 1.25, "asymmetry": 0.78, "Vzz_axis": "at 27° to its shortest bond (to Zr)", "isotope": "14N", "quadrupole_coupling_size_MHz": 0.616, "highest_NQR_line_MHz": 0.582}, "N4": {"Vzz_1e21_V_per_m2": 1.33, "asymmetry": 0.69, "Vzz_axis": "at 67° to its shortest bond (to Zr)", "isotope": "14N", "quadrupole_coupling_size_MHz": 0.66, "highest_NQR_line_MHz": 0.609}, "N5": {"Vzz_1e21_V_per_m2": 1.19, "asymmetry": 0.91, "Vzz_axis": "at 66° to its shortest bond (to Zr)", "isotope": "14N", "quadrupole_coupling_size_MHz": 0.588, "highest_NQR_line_MHz": 0.574}, "N6": {"Vzz_1e21_V_per_m2": 1.29, "asymmetry": 0.96, "Vzz_axis": "at 70° to its shortest bond (to Zr)", "isotope": "14N", "quadrupole_coupling_size_MHz": 0.635, "highest_NQR_line_MHz": 0.628}, "N7": {"Vzz_1e21_V_per_m2": -0.86, "asymmetry": 0.83, "Vzz_axis": "at 62° to its shortest bond (to Zr)", "isotope": "14N", "quadrupole_coupling_size_MHz": 0.424, "highest_NQR_line_MHz": 0.406}, "N8": {"Vzz_1e21_V_per_m2": -1.34, "asymmetry": 0.75, "Vzz_axis": "at 25° to its shortest bond (to Zr)", "isotope": "14N", "quadrupole_coupling_size_MHz": 0.661, "highest_NQR_line_MHz": 0.62}, "N9": {"Vzz_1e21_V_per_m2": 1.43, "asymmetry": 0.67, "Vzz_axis": "at 68° to its shortest bond (to Zr)", "isotope": "14N", "quadrupole_coupling_size_MHz": 0.706, "highest_NQR_line_MHz": 0.648}, "N10": {"Vzz_1e21_V_per_m2": 1.2, "asymmetry": 0.88, "Vzz_axis": "at 69° to its shortest bond (to Zr)", "isotope": "14N", "quadrupole_coupling_size_MHz": 0.591, "highest_NQR_line_MHz": 0.573}, "N11": {"Vzz_1e21_V_per_m2": 1.12, "asymmetry": 0.66, "Vzz_axis": "at 35° to its shortest bond (to Zr)", "isotope": "14N", "quadrupole_coupling_size_MHz": 0.554, "highest_NQR_line_MHz": 0.506}, "N12": {"Vzz_1e21_V_per_m2": -1.5, "asymmetry": 0.43, "Vzz_axis": "at 36° to its shortest bond (to Zr)", "isotope": "14N", "quadrupole_coupling_size_MHz": 0.742, "highest_NQR_line_MHz": 0.636}, "N13": {"Vzz_1e21_V_per_m2": 1.13, "asymmetry": 0.67, "Vzz_axis": "at 77° to its shortest bond (to Zr)", "isotope": "14N", "quadrupole_coupling_size_MHz": 0.558, "highest_NQR_line_MHz": 0.511}, "N14": {"Vzz_1e21_V_per_m2": 1.48, "asymmetry": 0.84, "Vzz_axis": "at 67° to its shortest bond (to Zr)", "isotope": "14N", "quadrupole_coupling_size_MHz": 0.731, "highest_NQR_line_MHz": 0.702}, "N15": {"Vzz_1e21_V_per_m2": -1.12, "asymmetry": 0.43, "Vzz_axis": "at 61° to its shortest bond (to Zr)", "isotope": "14N", "quadrupole_coupling_size_MHz": 0.553, "highest_NQR_line_MHz": 0.474}, "N16": {"Vzz_1e21_V_per_m2": 1.15, "asymmetry": 0.67, "Vzz_axis": "at 73° to its shortest bond (to Zr)", "isotope": "14N", "quadrupole_coupling_size_MHz": 0.57, "highest_NQR_line_MHz": 0.523}}}, "ground_state": {"method": "r²SCAN", "program": "dft", "energy_above_hull_meV_per_atom": 0, "magnetic_order": "none"}, "notes_on_the_results": {"notes": ["By Löwdin's projections, N12's p orbital along the axis of Vzz holds 1.45 electrons, and the two across it 1.42 each on average; N14's p orbital along the axis of Vzz holds 1.40 electrons, and the two across it 1.44 each on average; N9's p orbital along the axis of Vzz holds 1.41 electrons, and the two across it 1.45 each on average. These counts move charge from anions to cations, so they compare only between sites with like neighbours, and to about 0.03 electron. In our tests an imbalance of under 0.2 electron followed the gradient poorly.", "Where the asymmetry is near 1, Vzz's sign and axis say little."]}, "run_times": {"this_property": ["r²SCAN single point with electric field gradients (40 atoms, 96 k-points): 44 s on 16 vCPUs (AMD EPYC).", "r²SCAN single point (40 atoms, 96 k-points): 76 s on 16 vCPUs (AMD EPYC).", "Together these used 32 vCPU-minutes."]}}